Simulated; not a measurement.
{"formula": "BaCuO2(O2)", "space_group": "P-1", "property": "relaxed structure and formation energy", "method": {"name": "r²SCAN", "program": "dft", "known_error": "On oxides and halides in our tests, it missed measured formation enthalpies by 0.07 eV per atom and volumes by 1% on average. Its competing phases and elements may have used any of our builds. Put on one zero, their energies agreed within 0.13 meV per atom in nine of ten, but about one magnetic run in fifty ended in another state."}, "notes": ["A learned potential took the relaxation's first steps, and DFT finished it. No distortion of lower symmetry was looked for, except any that an order of spins or orbitals brings, so the crystal may be unstable against one.", "The hull is built from a list of measured and predicted phases of these elements, in the same method. Most of those were relaxed by a learned potential and then loosely by DFT, which in a few left the potential's cell as it was.", "In our tests the cohesive energies of 22 transition metals missed by 0.4 eV per atom on average, and a compound carries its elements' errors in proportion.", "A label such as O1 counts that element's sites, in the structure's order.", "The formation energy is relative to bcc Ba, fcc Cu and O₂ molecules.", "Our list of phases has no other structure of this formula, so none was compared.", "Where the moments lie on non-metals, the gap in r²SCAN can be far narrower than a hybrid functional's.", "r²SCAN can choose the wrong magnetic order, or give one to a crystal that really has none."], "values": {"formation_energy_eV_per_atom": -1.288, "energy_above_hull_meV_per_atom": 83, "cohesive_energy_eV_per_atom": 4.17, "band_gap_eV": 0.88, "gap_is_direct": false, "least_direct_gap_eV": 1.0, "density_g_per_cm3": 4.91, "volume_Å3_per_atom": 14.94, "magnetic_order": "antiferromagnetic", "kind_of_order_is_decided_in_this_method": true, "net_moment_μB_per_formula_unit": 0.0, "dimensions_of_bonding": 3, "is_polar": false, "nearest_neighbours_Å": {"O–O": 1.3, "Cu–O": 1.77, "Ba–O": 2.58}, "neighbours": {"Ba": "11 O at 2.58 to 3.48 Å and 1 Cu at 3.46 Å [2 more O at 3.78 Å]", "Cu": "4 O at 1.77 to 1.89 Å [CuO₄ square, angles 85 to 94°]", "O1": "2 Cu at 1.83 and 1.84 Å (95° apart) and 2 Ba at 2.76 and 2.85 Å", "O2": "1 Cu at 1.77 Å and 3 Ba (1 at 2.58, 1 at 2.61 and 1 at 2.72 Å)", "O3": "1 O at 1.30 Å and 4 Ba at 3.06 to 3.46 Å", "O4": "1 O at 1.30 Å, 1 Cu at 1.89 Å (O–O–Cu 121°) and 1 Ba at 2.88 Å"}, "shortest_distances_of_other_pairs_Å": {"Cu–Cu": 2.69}, "lowest_mixture_of_other_formulas": [{"formula": "BaCu2O4", "space_group": "Cmmm", "share_of_atoms": 0.583, "formation_energy_eV_per_atom": -1.446, "structure_is_from": "our own calculations"}, {"formula": "BaO2", "space_group": "I4/mmm", "share_of_atoms": 0.25, "formation_energy_eV_per_atom": -2.087, "structure_is_from": "the Materials Project"}, {"formula": "O2", "space_group": "C2/m", "share_of_atoms": 0.167, "formation_energy_eV_per_atom": -0.028, "structure_is_from": "the Materials Project"}], "energy_above_that_mixture_meV_per_atom": 83}, "structure": {"cell": {"a": 4.626, "b": 5.967, "c": 6.835, "alpha": 72.58, "beta": 86.85, "gamma": 85.14}, "sites": [["Ba", "2i", 0.22, 0.0949, 0.2058], ["Cu", "2i", 0.1868, 0.3914, 0.6494], ["O", "2i", 0.0675, 0.6947, 0.5058], ["O", "2i", 0.2622, 0.0988, 0.8063], ["O", "2i", 0.3229, 0.6162, 0.1267], ["O", "2i", 0.4649, 0.518, 0.7711]], "relaxed_in": "r²SCAN", "before_relaxation": {"source": "a calculated one from the Alexandria database", "space_group": "P-1", "cell": {"a": 4.814, "b": 6.094, "c": 6.391, "alpha": 76.99, "beta": 89.56, "gamma": 87.86}, "sites": [["Ba", "2i", 0.2389, 0.0712, 0.2262], ["Cu", "2i", 0.1841, 0.3958, 0.6584], ["O", "2i", 0.0756, 0.6885, 0.5216], ["O", "2i", 0.256, 0.1072, 0.7965], ["O", "2i", 0.3217, 0.6131, 0.0901], ["O", "2i", 0.4857, 0.5169, 0.7936]]}}, "notes_on_the_results": {"notes": ["Through its 11 O, Ba shares faces with 3 Ba, edges with 4 Ba and 2 Cu, and corners with 2 Ba and 5 Cu. Through its 4 O, Cu shares edges with 2 Ba and 1 Cu, and corners with 5 Ba.", "The band gap is indirect, from a point near k = (−0.21, 0.18, 0.36) to Γ. The least direct gap lies at a point near k = (−0.12, 0.17, 0.17). Here k is in the reciprocal axes of the conventional cell."]}, "run_times": {"relaxation_and_ground_state": ["The learned potential PET-MAD, first guess at the structure, which DFT may not use (12 atoms): 12 s on 4 vCPUs (AMD EPYC).", "r²SCAN single point, 4 runs (12 atoms): from 9 s (64 k-points, light settings) to 25 s (64 k-points, spin-polarised, light settings) on 4 vCPUs, summing to 74 s.", "r²SCAN single point, 25 runs: from 7 s (12 atoms, 120 k-points, spin-polarised, light settings) to 32 s (12 atoms, 240 k-points, spin-polarised) on 16 vCPUs, summing to 5.3 min.", "r²SCAN relaxation, 6 runs (12 atoms): from 16 s (120 k-points, 10 steps) to 35 s (54 k-points, spin-polarised, 12 steps) on 16 vCPUs (AMD EPYC), summing to 2.1 min.", "r²SCAN single point with band energies, 3 runs (12 atoms, 240 k-points, spin-polarised): from 27 s (bands at 15 k-points) to 56 s (bands at 355 k-points) on 16 vCPUs (AMD EPYC), summing to 1.9 min.", "Together these used 2.6 vCPU-hours."]}}